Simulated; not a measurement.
{"formula": "Sm3InS6", "space_group": "Pnnm", "property": "band gap", "method": {"name": "HSE06, without phonons or spin–orbit coupling", "program": "our DFT code", "known_error": "In our tests on six semiconductors with 4f electrons in the core, HSE06's gap was narrower than the measured one, mostly an edge of absorption, by 0.35 eV on average and by up to 0.6."}, "notes": ["Real 4f levels can lie within the gap, and absorb light below it.", "The gap with spin–orbit coupling isn't calculated, since our PAW files with 4f electrons in the core are only scalar-relativistic.", "Spin–orbit coupling, which is left out, may narrow this gap.", "The remaining notes are on the crystal's structure and ground state.", "Sm is calculated as trivalent, with its 4f electrons held in the core, so their moment and levels are left out. Its PAW file is pslibrary's, regenerated with an added f projector that was set by agreement with VASP.", "Sm's empty 4f level may really lie below the conduction band, and narrow the gap."], "caution": "The crystal's structure or ground state is in some doubt; see the notes after the results.", "structure": {"cell": {"a": 13.71, "b": 16.648, "c": 3.918}, "sites": [["Sm", "4g", 0.2482, 0.106, 0], ["Sm", "4g", 0.3111, 0.8539, 0], ["Sm", "4g", 0.4597, 0.2769, 0], ["In", "2a", 0, 0, 0], ["In", "2c", 0, 0.5, 0], ["S", "4g", 0.1114, 0.2528, 0], ["S", "4g", 0.1121, 0.8851, 0], ["S", "4g", 0.182, 0.7135, 0], ["S", "4g", 0.1896, 0.4801, 0], ["S", "4g", 0.4054, 0.5839, 0], ["S", "4g", 0.4794, 0.1034, 0]], "relaxed_in": "r²SCAN", "starting_structure": "a calculated one from the Materials Project"}, "values": {"band_gap_eV": 1.75, "gap_type": "direct", "valence_top_at": "Γ", "conduction_bottom_at": "Γ", "least_direct_gap_eV": 1.75, "band_gap_with_spin_orbit_eV": null}, "ground_state": {"method": "r²SCAN", "program": "our DFT code", "energy_above_hull_meV_per_atom": 0, "band_gap_eV": 1.28, "magnetic_order_without_4f_moments": "none"}, "notes_on_the_results": {"notes": ["The remaining notes are on the crystal's structure and ground state.", "The crystal's relaxation moved far from the starting structure.", "The crystal's relaxation began in space group P2_12_12 with 40 atoms in the primitive cell, and ended within 0.03 Å of the higher symmetry of space group Pnnm."]}, "run_times": {"this_property": ["Our DFT code, HSE06 single point with band energies (40 atoms, 10 k-points, bands at 7 k-points): 9.2 min on 32 vCPUs (AMD EPYC)."]}}